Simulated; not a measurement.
{"material": "an amorphous solid of 63.4% SiO₂, 36.6% SrO by moles", "nominal_atomic_percent": {"O": 62.03, "Si": 24.07, "Sr": 13.9}, "how_its_cells_were_made": "The learned potential PET-MAD-S 1.6 cooled 6 melts of about 100 atoms (starting temperature 3900 to 4300 K) at 87 to 94 K/ps, with its pressure corrected to DFT's, to 45% of their starting temperature, and then to 300 K in a few ps. VASP, in r²SCAN+rVV10 without spin, then relaxed each glass's atoms and volume at 0 K. Springs kept the hot anions from pairing. So fast a quench leaves more disorder than a real glass has, and the composition may really crystallise or unmix.", "cell": "Number 6 of 6. One cell's values scatter about the glass's.", "atoms_in_the_cell": {"O": 61, "Si": 24, "Sr": 13}, "structure": {"method": "A learned potential's quench, last relaxed in r²SCAN+rVV10 by our DFT code.", "cubic_cell_side_angstrom": 11.217, "positions_angstrom": {"O": [[5.07, 9.93, 4.76], [3.41, 10.07, 6.93], [7.35, 7.44, 1.99], [8.7, 1.9, 5.92], [0.81, 2.06, 7.2], [3.01, 5.3, 4.87], [10.11, 8.71, 0.87], [10.26, 1.36, 8.92], [11.12, 6.58, 2.09], [9.55, 5.9, 6.73], [4.72, 4.52, 9.21], [3.6, 10.05, 10.68], [5.37, 3.58, 1.13], [6.2, 6.52, 8.78], [7.77, 1.92, 3.38], [8.17, 5.96, 10.53], [7.68, 8.51, 9.6], [6.97, 3.92, 6.09], [6.41, 9.0, 6.81], [9.44, 8.08, 3.4], [1.06, 1.48, 2.55], [2.97, 2.6, 5.6], [8.52, 3.29, 8.21], [3.97, 5.61, 2.05], [10.09, 9.64, 9.6], [7.55, 10.88, 5.07], [2.48, 9.91, 4.47], [9.88, 0.47, 4.09], [2.36, 3.69, 8.61], [4.88, 8.15, 2.17], [7.3, 8.35, 4.54], [0.03, 10.84, 6.94], [3.01, 4.45, 11.14], [8.25, 5.87, 3.98], [2.45, 9.9, 1.75], [1.54, 0.32, 9.0], [4.65, 5.7, 6.89], [0.15, 7.72, 6.26], [2.57, 7.62, 3.12], [1.12, 9.18, 10.78], [0.39, 9.09, 3.11], [5.49, 6.17, 4.51], [2.95, 3.18, 2.16], [9.41, 3.26, 10.72], [3.8, 2.14, 10.13], [5.49, 0.04, 9.05], [7.32, 1.42, 10.18], [3.55, 7.08, 8.85], [8.07, 10.76, 8.34], [11.06, 6.96, 8.83], [9.2, 8.41, 7.49], [6.56, 9.89, 1.05], [0.32, 3.67, 1.4], [2.92, 7.57, 0.54], [5.94, 7.51, 11.1], [1.15, 4.47, 6.42], [10.86, 0.01, 0.39], [1.13, 3.71, 4.0], [6.64, 1.7, 7.56], [3.62, 7.79, 5.66], [11.01, 3.9, 8.78]], "Si": [[6.95, 0.66, 8.82], [7.97, 7.35, 3.45], [10.8, 9.76, 11.05], [3.9, 4.18, 1.29], [0.3, 0.71, 8.07], [8.43, 1.02, 4.55], [7.7, 2.76, 6.87], [9.75, 2.88, 9.21], [4.63, 6.0, 8.47], [2.0, 9.13, 3.12], [6.56, 9.59, 5.35], [3.71, 9.41, 5.51], [4.2, 6.28, 5.41], [10.61, 8.05, 2.26], [7.13, 7.05, 10.08], [8.75, 9.36, 8.74], [3.63, 7.17, 1.96], [6.22, 8.38, 1.27], [3.45, 3.65, 9.81], [2.6, 9.13, 0.27], [0.99, 3.58, 7.76], [10.36, 7.1, 7.41], [1.33, 3.06, 2.46], [2.23, 3.94, 5.24]], "Sr": [[6.5, 4.09, 3.68], [6.98, 3.81, 10.39], [10.69, 5.55, 11.0], [10.77, 5.77, 4.59], [7.24, 6.37, 6.39], [9.92, 9.56, 5.37], [1.54, 8.75, 8.17], [9.78, 1.7, 1.64], [3.73, 1.17, 7.74], [5.43, 0.56, 0.28], [1.0, 0.93, 4.88], [1.85, 0.91, 0.11], [5.08, 9.03, 8.83]]}}, "density": {"method": "The volume that VASP's r²SCAN+rVV10 gave after the learned potential's quench.", "known_error": "It was 4% from the measured density (root mean square) in 45 oxide glasses and dense films.", "g_per_cm3": 3.28}, "thermal_conductivity": {"method": "Calculated by the harmonic theory of Allen and Feldman, in r²SCAN+rVV10 without spin, by our plane-wave PAW DFT code. That relaxed the cell's atoms again at its volume, to 0.003 eV/Å, and found its force constants by perturbation theory, at 500 eV and Γ. They were interpolated to 4×4×4 wavevectors, with the long-ranged forces of the Born charges. A mode's diffusivity sums its couplings to the others by the heat flux, and we gave that sum's delta function a Gaussian's standard deviation of 1.3 meV, which is four spacings of the lower half of the modes. The modes have Bose–Einstein statistics, and the structure is frozen at every temperature. Anharmonicity, the long free paths of sound waves, any electrons' heat and a film's interfaces are left out.", "known_error": "It usually reads low, and it failed its check on films. For about 55 bulk oxide glasses at room temperature, it gave a median 0.8 of the measured value, and 0.65 to 1.1 for eight in ten. About a quarter of those were measured as diffusivities, which we multiplied by our own heat capacities. For 19 oxide and nitride films the median was 0.8 too, but that range was 0.5 to 1.6, and it predicted the changes between one laboratory's films no better than assuming none. In–Zn and In–Ga–Zn oxides read 0.45 to 0.75, and no oxide of Hf or Zr could be checked. Other temperatures are nearly unchecked, and the cold values can be much lower still, as Si₃N₄'s was at 100 K.", "at_300_k_w_per_m_k": 0.64, "along_x_y_and_z_at_300_k_w_per_m_k": [0.683, 0.553, 0.684], "by_temperature_w_per_m_k": {"100 K": 0.359, "150 K": 0.468, "200 K": 0.543, "250 K": 0.598, "300 K": 0.64, "400 K": 0.698, "500 K": 0.736, "600 K": 0.761}}, "dielectric_response": {"method": "Perturbation theory in r²SCAN+rVV10 by our DFT code, on a shifted 2×2×2 mesh, with the ions' part from the harmonic modes at Γ. One soft mode can dominate that part in a cell.", "known_error": "These weren't themselves checked against measurements. In 356 oxide cells both constants were a median 2% above those of a method in VASP, whose static constant erred by about 25% against measured oxides. That one was 1.6 to 1.8 times too high for five of nine films with much La or Zr, and only 0.4 to 0.6 of the four highest measured constants, those of Nb₂O₅, SrTa₂O₆, LaLuO₃ and a bismuth borate.", "electronic_dielectric_constant": 2.57, "static_dielectric_constant": 7.18, "mean_born_charges_e": {"O": -1.74, "Si": 3.1, "Sr": 2.42}}, "run_times": ["r²SCAN+rVV10 relaxation, perturbation theory with a field and Allen–Feldman sums in our DFT code (98 atoms): 505 s on 16 vCPUs (AMD EPYC)."]}